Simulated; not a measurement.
{"formula": "Sr2Mg4Au3In", "space_group": "P-4m2", "property": "Mössbauer parameters", "of": {"nucleus": "197Au"}, "method": {"name": "r²SCAN", "program": "dft", "known_error": "Those of linear gold(I) were 11 to 38% too small, and those of square-planar gold(III) up to 1.9 mm/s off, most of all where the measured one is near zero."}, "notes": ["Spin–orbit coupling is left out, which can move the gradients at and beside Au and In. In our tests it moved some heavy elements' by next to nothing, and Bi's in Bi₂Se₃ by over half.", "The line was fitted to shifts from −1.47 to +2.45 mm/s, so one outside that range may be further off."], "caution": "Some of these results are doubtful; see the notes after them.", "values": {"sites": {"Au1": {"isomer_shift_mm_per_s": null, "quadrupole_splitting_mm_per_s": 0.41, "Vzz_1e21_V_per_m2": 3.82, "asymmetry": 0, "Vzz_axis": "along c"}, "Au2": {"isomer_shift_mm_per_s": null, "quadrupole_splitting_mm_per_s": -0.99, "Vzz_1e21_V_per_m2": -9.3, "asymmetry": 0.2, "Vzz_axis": "along c (towards a neighbouring Mg)"}}}, "structure": {"cell": {"a": 4.601, "c": 11.617}, "sites": [["Sr", "2g", 0, 0.5, 0.2518], ["Mg", "1a", 0, 0, 0], ["Mg", "1b", 0.5, 0.5, 0], ["Mg", "2g", 0, 0.5, 0.6374], ["Au", "1c", 0.5, 0.5, 0.5], ["Au", "2g", 0, 0.5, 0.8682], ["In", "1d", 0, 0, 0.5]], "relaxed_in": "r²SCAN", "starting_structure": "a calculated one from the Alexandria database"}, "ground_state": {"method": "r²SCAN", "program": "dft", "energy_above_hull_meV_per_atom": 82, "magnetic_order": "none"}, "notes_on_the_results": {"notes": ["The parameters are for atoms at rest. Velocities are for the γ ray of 77.3 keV. The splitting has the sign of eQVzz, for the ground level's tabulated quadrupole moment Q of +547 mb (Stone, IAEA, INDC(NDS)-0833, 2021). A site's number counts its element's sites in the structure's order.", "At Au1 the isomer shift comes out as +4.47 mm/s.", "At Au1, a coarser mesh of k-points changes the quadrupole splitting by 0.05 mm/s.", "At Au2 the isomer shift comes out as +6.27 mm/s.", "By Löwdin's projections in the DFT code, Au1's d orbitals hold 9.75 electrons, and dxy + dx²−y² − (dxz + dyz)/2 − dz² is −0.01, with z along the axis of Vzz; Au2's d orbitals hold 9.80 electrons, and dxy + dx²−y² − (dxz + dyz)/2 − dz² is 0.00, with z along the axis of Vzz. These counts move charge from anions to cations, so they compare only between sites with like neighbours, and to about 0.03 electron. A positive imbalance makes Vzz more positive, but uneven p orbitals, which aren't counted, often outweigh it.", "The isomer shift is against a source in Pt, from the density at the nucleus by a straight line that is fitted to the measured shifts of 12 sites. It misses those by nearly a fifth of their range, so the shift isn't given as a value."]}, "run_times": {"this_property": ["r²SCAN single point with electric field gradients (10 atoms, 1,620 k-points): 3.2 min on 4 vCPUs (Intel Xeon).", "r²SCAN single point with electric field gradients on a coarser k-mesh as a check (10 atoms, 768 k-points): 56 s on 4 vCPUs (Intel Xeon).", "r²SCAN single point (10 atoms, 384 k-points): 34 s on 4 vCPUs (AMD EPYC).", "Together these used 19 vCPU-minutes."]}}